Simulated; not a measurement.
{"formula": "P", "space_group": "Cmce", "property": "electric field gradients and quadrupole couplings", "method": {"name": "r²SCAN+rVV10", "program": "dft", "known_error": "In our tests on 74 crystals, 83 quadrupole couplings of various elements lay typically 10% from the measured ones, and within 25% four times in five, though small ones can be far off."}, "notes": ["The gradients are for atoms at rest. Vzz is the tensor's principal value of largest size."], "caution": "The crystal's structure or ground state is in some doubt; see the notes after the results.", "structure": {"cell": {"a": 3.302, "b": 10.695, "c": 4.467}, "sites": [["P", "8f", 0, 0.0991, 0.0851]], "relaxed_in": "r²SCAN+rVV10", "starting_structure": "a measured one from the Crystallography Open Database"}, "values": {"sites": {"P": {"Vzz_1e21_V_per_m2": -8.13, "asymmetry": 0.07, "Vzz_axis": "at 65° to its shortest bond (to P)"}}}, "ground_state": {"method": "r²SCAN+rVV10", "program": "dft", "energy_above_hull_meV_per_atom": 0, "magnetic_order": "none"}, "notes_on_the_results": {"notes": ["By Löwdin's projections, P's p orbital along the axis of Vzz holds 1.36 electrons, and the two across it 0.97 each on average. These counts move charge from anions to cations, so they compare only between sites with like neighbours, and to about 0.03 electron. They can explain a change of tens of percent in a gradient, but no smaller one.", "The remaining notes are on the crystal's structure and ground state.", "The ground state's bands, in r²SCAN+rVV10, touch or overlap only slightly, and that functional can close a real gap."]}, "run_times": {"this_property": ["r²SCAN+rVV10 single point with electric field gradients, 2 runs (4 atoms): 4 s (5,184 k-points) and 9 s (12,960 k-points) on 16 vCPUs (AMD EPYC).", "r²SCAN+rVV10 single point (4 atoms, 2,646 k-points): 5 s on 16 vCPUs (AMD EPYC).", "Together these used 4.8 vCPU-minutes."]}}